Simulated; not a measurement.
{"formula": "C14H11LiO4", "space_group": "P-1", "property": "point defect", "of": {"defect": "H vacancy", "site": ["H", "2i", 0.0278, 0.444, 0.9216]}, "method": {"name": "HSE06 supercell at one k-point, with the atoms held where r²SCAN+rVV10 left them after a search in PBEsol, and corrected for its size", "program": "VASP 6.6.1, with our DFT code for the band gap and the permittivities, and pydefect 0.10.1 for the correction"}, "notes": ["The remaining notes are on the crystal's structure and ground state.", "The gap in r²SCAN+rVV10 is typically 20 to 30% too narrow, by our tests."], "caution": "Some of these results are doubtful; see the notes after them.", "structure": {"cell": {"a": 5.359, "b": 8.265, "c": 13.14, "alpha": 95.68, "beta": 94.6, "gamma": 95.04}, "sites": [["Li", "2i", 0.2034, 0.0586, 0.0614], ["H", "2i", 0.0467, 0.1635, 0.6307], ["H", "2i", 0.0278, 0.444, 0.9216], ["H", "2i", 0.079, 0.2206, 0.2246], ["H", "2i", 0.1387, 0.3697, 0.3989], ["H", "2i", 0.1622, 0.7743, 0.2094], ["H", "2i", 0.185, 0.6673, 0.4798], ["H", "2i", 0.3712, -0.0054, 0.2929], ["H", "2i", 0.3631, 0.4583, 0.2624], ["H", "2i", 0.4161, 0.7665, 0.0404], ["H", "2i", 0.444, 0.3235, 0.6035], ["H", "2i", 0.4291, 0.1423, 0.4672], ["C", "2i", 0.0118, 0.2948, 0.7778], ["C", "2i", 0.0292, 0.7131, 0.6241], ["C", "2i", 0.0615, 0.7977, 0.7218], ["C", "2i", 0.1288, 0.2608, 0.6884], ["C", "2i", 0.1194, 0.4173, 0.8523], ["C", "2i", 0.2119, 0.7338, 0.5559], ["C", "2i", 0.278, 0.9035, 0.7519], ["C", "2i", 0.3164, 0.9948, 0.857], ["C", "2i", 0.3533, 0.3498, 0.6732], ["C", "2i", 0.3451, 0.5057, 0.8374], ["C", "2i", 0.4277, 0.8398, 0.5855], ["C", "2i", 0.4618, 0.4717, 0.7476], ["C", "2i", 0.461, 0.9234, 0.6832], ["C", "2i", 0.4616, 0.6394, 0.9138], ["O", "2i", 0.1379, 0.9928, 0.9135], ["O", "2i", 0.3388, 0.6643, 0.9958], ["O", "2i", 0.344, 0.2774, 0.0992], ["O", "2i", 0.4673, 0.931, 0.115]], "relaxed_in": "r²SCAN+rVV10", "starting_structure": "a measured one from the Crystallography Open Database"}, "values": {"host_band_gap_eV": 4.44, "stable_charges": [1, 0, -1], "transition_levels": [{"charges": "+1/0", "above_valence_band_eV": 0.01, "below_conduction_band_eV": 4.43}, {"charges": "0/-1", "above_valence_band_eV": 4.29, "below_conduction_band_eV": 0.15}]}, "ground_state": {"method": "r²SCAN+rVV10", "program": "our DFT code", "energy_above_hull_meV_per_atom": 153, "magnetic_order": "none"}, "notes_on_the_results": {"notes": ["Charges from +3 to −1 were calculated, in a supercell of 120 atoms whose images lie 9.4 Å apart. There, at one mean-value k-point, away from Γ, VASP relaxed ten defect structures with PBEsol, and then, with r²SCAN+rVV10, the best at each charge that the defect held. A relaxation stops, often at its first step in the second functional, once it is predicted to gain under 4 meV more in the first or 8 meV in the second, and that gain is counted. One that runs out of steps may have up to 50 meV left. The size correction (after Kumagai and Oba) uses a static permittivity of 2.6 to 4.2 by axis. Of two sites it is on the one that is lowest at a charge of +1, by 0.62 eV in PBEsol. Its other charges were started only there, and on another site its levels may differ. Of the eleven sites that H has, only three were calculated.", "VASP then ran HSE06 on three of the defect's structures and on the perfect cell, with the atoms held. Those are the states that were stable in r²SCAN or might become so, and the hybrid hasn't tested any other charge. The valence-band top is the perfect cell's highest level, moved by r²SCAN's step from its k-point to the true top, and the gap of 4.4 eV is HSE06's by our DFT code.", "As the Fermi level rises through the gap, the defect's charge goes from +1 to 0, then −1. (+1/0) lies 0.01 eV above the valence-band top and 4.43 eV below the conduction-band bottom. (0/−1) lies 4.29 eV above the valence-band top and 0.15 eV below the conduction-band bottom.", "Counting from the valence-band top, the study from r²SCAN+rVV10's energies, in the same gap, has (+1/0) at 0.08 eV; (0/−1) at 4.23 eV.", "At a charge of +1, its nearest C (at first 1.08 Å away) moves by under 0.05 Å on average. At a charge of 0, with one unpaired electron and 75% of the atoms' spin on one C, its nearest C (at first 1.08 Å away) moves about 0.05 Å inwards. At a charge of −1, its nearest C (at first 1.08 Å away) moves by under 0.05 Å on average.", "It didn't settle on every site, so a lower one may have been missed.", "The level (+1/0) lies so near the valence-band top that the charge +1 may not be stable. In the study in r²SCAN, the last hole at a charge of +1 is bound hardly more deeply, if at all, than one that traps itself in the perfect crystal, which gains perhaps 0.23 eV with its self-interaction avoided. So it may belong or pass to the host, and that charge may not be stable. In the study in r²SCAN, the last electron at a charge of −1 is bound hardly more deeply, if at all, than one that traps itself in the perfect crystal, which gains 0.46 eV with its self-interaction avoided. So it may belong or pass to the host, and that charge may not be stable. HSE06 often makes so wide a gap too narrow, by a few tenths of an eV or, in the widest, by over 2 eV, so levels may lie further from one edge or both than is given, and one just inside the true gap may be missed.", "The remaining notes are on the crystal's structure and ground state.", "Its volume ends 5% smaller than in the measured structure from which it began. The calculation leaves out thermal and zero-point expansion."], "on_the_method": {"known_error": "This sort of defect wasn't checked systematically, but donors' levels deeper than 0.1 eV were 0.3 eV from measured ones on average, and anion vacancies' 0.5 eV."}}, "run_times": {"this_property": ["Our DFT code, r²SCAN single point, 2 runs (60 atoms): 10 s (18 k-points) and 20 s (80 k-points) on 16 vCPUs (AMD EPYC).", "Our DFT code, r²SCAN single point with band energies, 3 runs (60 atoms, 18 k-points): from 10 s (bands at 15 k-points) to 23 s (bands at 88 k-points) on 16 vCPUs (AMD EPYC), summing to 52 s.", "Our DFT code, HSE06 single point with band energies (60 atoms, 12 k-points, bands at 2 k-points): 2.4 min on 16 vCPUs (AMD EPYC).", "Our DFT code, r²SCAN single point with band energies (60 atoms, 36 k-points, bands at 4 k-points): 9 s on 16 vCPUs (AMD EPYC).", "Our DFT code, r²SCAN DFPT Γ-point phonons, permittivity and Born charges with their ground state (60 atoms, 18 k-points, further k-points of its own for the field's response): 89 s on 16 vCPUs (AMD EPYC).", "pydefect, finite-size charge corrections, 10 runs: 2 to 4 s each on 4 vCPUs, summing to 26 s.", "Its runs, timed or not, include those on the perfect crystal, and the semilocal search for the defect's structures."]}}